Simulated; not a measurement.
{"formula": "HfIrAl5", "space_group": "P4/mmm", "property": "Mössbauer parameters", "of": {"nucleus": "193Ir"}, "method": {"name": "r²SCAN", "program": "dft", "known_error": "These runs use's own PAW data, which differ from the ground state's."}, "notes": ["Spin–orbit coupling is left out, which can move the gradients at and beside Hf and Ir. In our tests it moved some heavy elements' by next to nothing, and Bi's in Bi₂Se₃ by over half."], "values": {"sites": {"Ir": {"isomer_shift_mm_per_s": 0.6, "quadrupole_splitting_mm_per_s": 1.39, "Vzz_1e21_V_per_m2": 9.0, "asymmetry": 0, "Vzz_axis": "along c"}}}, "structure": {"cell": {"a": 4.186, "c": 6.714}, "sites": [["Hf", "1a", 0, 0, 0], ["Ir", "1b", 0, 0, 0.5], ["Al", "1c", 0.5, 0.5, 0], ["Al", "4i", 0, 0.5, 0.2966]], "relaxed_in": "r²SCAN", "starting_structure": "a calculated one from the Alexandria database"}, "ground_state": {"method": "r²SCAN", "program": "dft", "energy_above_hull_meV_per_atom": 29, "magnetic_order": "none"}, "notes_on_the_results": {"notes": ["The parameters are for atoms at rest. Velocities are for the γ ray of 73 keV. The splitting has the sign of eQVzz, for the ground level's tabulated quadrupole moment Q of +751 mb (Stone, IAEA, INDC(NDS)-0833, 2021).", "By Löwdin's projections in the DFT code, Ir's d orbitals hold 8.28 electrons, and dxy + dx²−y² − (dxz + dyz)/2 − dz² is +0.02, with z along the axis of Vzz. These counts move charge from anions to cations, so they compare only between sites with like neighbours, and to about 0.03 electron. A positive imbalance makes Vzz more positive, but uneven p orbitals, which aren't counted, often outweigh it.", "The isomer shift is against Ir metal, from the density at the nucleus by a straight line that is fitted to the measured shifts of 7 sites. So few sites make the known error itself unsure, and five of them are complex ions, which we calculated in salts of our own choice."]}, "run_times": {"this_property": ["r²SCAN single point with electric field gradients (7 atoms, 3,388 k-points): 77 s on 4 vCPUs (Intel Xeon).", "r²SCAN single point with electric field gradients on a coarser k-mesh as a check (7 atoms, 1,536 k-points): 15 s on 4 vCPUs (Intel Xeon).", "r²SCAN single point (7 atoms, 720 k-points): 13 s on 4 vCPUs (AMD EPYC).", "Together these used 7.0 vCPU-minutes."]}}